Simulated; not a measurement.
{"formula": "Rb5Li6B11O22", "space_group": "C2", "property": "an insulator's quasiparticle gap, as photoemission measures it", "method": {"name": "G₀W₀, starting from the crystal as relaxed in r²SCAN", "program": "dft", "settings": {"start": "HSE06"}, "as_run": ["G₀W₀ from HSE06, by the DFT code, on the structure that r²SCAN relaxed in the DFT code, with the screening's full dependence on frequency and without spin–orbit coupling or phonons."], "by_quantity": ["band gap, least direct gap: G₀W₀ from HSE06"], "in_general": "One step of many-body perturbation theory corrects a starting functional's band edges for screened exchange and correlation. Excitons, phonons and spin–orbit coupling, which usually lower absorption edges, are left out. Started from r²SCAN it averaged 0.1 eV above 24 simple solids' measured gaps, and started from HSE06 0.3, scattering by 0.2. From r²SCAN, shallow filled d levels left gaps too narrow, by 1.4 eV in CuCl and 0.5 in ZnO, probably partly because our basis is incomplete. The DFT code calculates the quasiparticle levels. Our own scripts extrapolate them in plane waves and k-points, interpolate the corrections onto the crystal's denser bands, and for heavy atoms may estimate spin–orbit coupling from its effect in r²SCAN."}, "notes": ["G₀W₀ from HSE06, by the DFT code, on the structure that r²SCAN relaxed in the DFT code, with the screening's full dependence on frequency and without spin–orbit coupling or phonons."], "values": {"band_gap_by_G₀W₀_from_HSE06_in_eV": 8.17, "least_direct_gap_by_G₀W₀_from_HSE06_in_eV": 8.35, "excess_of_the_least_direct_gap_over_the_band_gap_by_G₀W₀_from_HSE06_in_eV": 0.18}, "structure": {"cell": {"a": 11.636, "b": 7.111, "c": 13.756, "beta": 106.98}, "sites": [["Rb", "2a", 0, 0, 0], ["Rb", "4c", 0.1795, 0.145, 0.7873], ["Rb", "4c", 0.2019, 0.3383, 0.4112], ["Li", "4c", 0.0805, 0.5249, 0.5946], ["Li", "4c", 0.2084, 0.3115, 0.046], ["Li", "4c", 0.2254, 0.6758, 0.7678], ["B", "2b", 0, 0.1488, 0.5], ["B", "4c", 0.0053, 0.8547, 0.4093], ["B", "4c", 0.0127, 0.7161, 0.7654], ["B", "4c", 0.0485, 0.4173, 0.164], ["B", "4c", 0.1457, 0.5602, 0.9257], ["B", "4c", 0.1572, 0.9091, 0.3162], ["O", "2b", 0, 0.3376, 0.5], ["O", "2b", 0, 0.7477, 0.5], ["O", "4c", 0.0462, 0.0453, 0.5892], ["O", "4c", 0.0517, 0.5333, 0.2454], ["O", "4c", 0.0629, 0.4119, 0.9144], ["O", "4c", 0.0633, 0.75, 0.6813], ["O", "4c", 0.07, 0.8637, 0.2253], ["O", "4c", 0.1181, 0.7105, 0.8587], ["O", "4c", 0.1305, 0.8771, 0.4067], ["O", "4c", 0.1408, 0.3125, 0.1587], ["O", "4c", 0.2362, 0.4805, 0.6831], ["O", "4c", 0.2504, 0.0558, 0.0012]], "relaxed_in": "r²SCAN", "starting_structure": "a measured one from the Crystallography Open Database"}, "notes_on_the_results": {"notes": ["Band gap by G₀W₀: 8.17 eV, indirect, from a point near k = (0, 0.67, 0) to Γ. The least direct gap is 8.35 eV, at Γ. Here k is in the reciprocal axes of the conventional cell.", "In HSE06, G₀W₀'s two edge states lie 6.10 eV apart. With bare exact exchange in place of HSE06's exchange and correlation they would lie 14.1 eV apart, so screening takes back 6.0 eV. The quasiparticles' weights Z are 0.83 at the top and 0.90 at the bottom.", "Convergence: 15 k-points, with the screening and the empty bands cut off at 100 eV, give an unconverged 7.40 eV. Extrapolating the mesh, from 4 and 15 points, changes that by 0.00 eV. Extrapolating the basis, by runs with harder PAW files and cutoffs of up to 260 eV on a coarser mesh, from r²SCAN, and by a remainder that is fitted to higher cutoffs in small cells, changes it by +0.77 eV. The numerical error is about ±0.12 eV, mostly from the basis.", "Spin–orbit coupling changes r²SCAN's gap by under 0.02 eV."], "on_the_method": {"caveats": ["The numerical error is about ±0.12 eV, mostly from the basis."], "uncertainty_of_the_calculation": {"band gap": "0.12 eV"}}}, "run_times": {"this_calculation": ["G₀W₀@HSE06 quasiparticle energies with their ground state (44 atoms, 4 k-points, 1,350 bands, 100 eV screening cutoff): 2.5 min on 16 vCPUs (Intel Xeon).", "G₀W₀@HSE06 quasiparticle energies with their ground state (44 atoms, 15 k-points, 1,350 bands, 100 eV screening cutoff): 1.9 min on 60 vCPUs (AMD EPYC).", "G₀W₀@r²SCAN quasiparticle energies with their ground state, 2 runs (44 atoms, 2 k-points): 40 s (1,350 bands, 100 eV screening cutoff) and 93 s (1,444 bands, 105 eV screening cutoff) on 4 vCPUs (Intel Xeon).", "G₀W₀@r²SCAN quasiparticle energies with their ground state (44 atoms, 2 k-points, 2,733 bands, 165 eV screening cutoff): 71 s on 16 vCPUs (Intel Xeon).", "G₀W₀@r²SCAN quasiparticle energies with their ground state (44 atoms, 2 k-points, 5,295 bands, 260 eV screening cutoff): 2.1 min on 60 vCPUs (AMD EPYC).", "r²SCAN single point with band energies, 2 runs (44 atoms, 24 k-points): 9 s (bands at 3 k-points) and 12 s (bands at 1 k-point) on 16 vCPUs (AMD EPYC).", "r²SCAN+SOC single point with band energies (44 atoms, 24 k-points, with a search for the band edges over many further k-points): 2.2 min on 16 vCPUs (Intel Xeon).", "Together these used 5.9 vCPU-hours."]}}